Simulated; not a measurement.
{"formula": "Ni2Fe3Cr(PO4)6", "space_group": "R3", "property": "refractive index and optical absorption", "method": {"name": "r²SCAN+U by independent particles, moved to HSE06's gap, without excitons, local fields, phonons or spin–orbit coupling", "program": "dft", "known_error": "We have no test on magnets, and in our tests on 54 other crystals with direct gaps over 1.2 eV, it missed the refractive index measured below the gap by 3% on average."}, "notes": ["HSE06 can hold up moments and open a false gap in a compound that is really a metal, as many with one d electron or a mixed valence are.", "The onsets share the error of HSE06's gap. In our tests on 44 magnetic insulators of 3d metals, HSE06 missed the measured gap, mostly an edge of absorption, by 0.7 eV on average, and was usually too wide.", "The remaining notes are on the crystal's structure and ground state.", "In our tests on oxides, the gap in r²SCAN with a U missed measured ones by 0.5 eV on average, and was about as often too wide as too narrow.", "r²SCAN+U can choose the wrong magnetic order, or give one to a crystal that really has none."], "caution": "Some of these results are doubtful; see the notes after them.", "structure": {"cell": {"a": 8.515, "c": 20.294}, "sites": [["Ni", "3a", 0, 0, -0.0005], ["Ni", "3a", 0, 0, 0.5003], ["Fe", "3a", 0, 0, 0.1427], ["Fe", "3a", 0, 0, 0.3557], ["Fe", "3a", 0, 0, 0.642], ["Cr", "3a", 0, 0, 0.8562], ["P", "9b", 0.0387, 0.369, 0.9149], ["P", "9b", 0.0401, 0.6684, 0.4153], ["O", "9b", -0.0068, 0.1964, 0.3109], ["O", "9b", 0.0095, 0.8186, 0.8111], ["O", "9b", 0.0103, 0.1721, 0.9211], ["O", "9b", 0.0232, 0.8371, 0.428], ["O", "9b", 0.1455, 0.4602, 0.8535], ["O", "9b", 0.1466, 0.6834, 0.3544], ["O", "9b", 0.1646, 0.4838, 0.2396], ["O", "9b", 0.1668, 0.685, 0.7402]], "relaxed_in": "r²SCAN+U (U = 2.4 eV on Ni, 2.5 eV on Fe and 1 eV on Cr)", "starting_structure": "a calculated one from the Materials Project"}, "values": {"refractive_index_at_long_wavelengths": 2.36, "electronic_permittivity": 5.57, "refractive_index_at_589_nm": 1.45, "refractive_index_at_589_nm_by_polarisation": {"across c": 1.34, "along c": 1.64}, "birefringence_at_long_wavelengths": 0.241, "birefringence_at_589_nm": 0.302, "abbe_number": null, "onset_of_direct_absorption_at_1_per_μm_eV": 1.09, "onset_above_band_gap_eV": 0.07, "onset_of_direct_absorption_at_10_per_μm_eV": 1.14, "direct_absorption_at_589_nm_per_μm": 6.2, "efficiency_of_an_ideal_solar_cell_0.5_μm_thick_by_direct_absorption_percent": 29.6}, "ground_state": {"method": "r²SCAN+U", "program": "dft", "energy_above_hull_meV_per_atom": 42, "magnetic_order": "ferrimagnetic", "kind_of_order_is_decided_in_this_method": false}, "notes_on_the_results": {"notes": ["Every transition is moved up by 0.68 eV, which makes the least direct gap 1.02 eV, as in HSE06. That is also its band gap, to within 0.02 eV.", "The transition across r²SCAN+U's least direct gap, at Γ, is forbidden or nearly so: its Kane energy 2|p|²/m is under 0.01 eV. No transition at that point up to 3.0 eV higher has a mean Kane energy of 1 eV.", "The polarisations' onsets lie close together: their spread, from where one reaches 1 per μm to where all do, is 0.01 eV.", "Up to 8 eV, the mean ε₂, smoothed by 0.1 eV, has peaks of 7.7 at 1.3 eV, 2.7 at 4.1 eV and 2.3 at 4.9 eV.", "Light of 589 nm lies above the direct gap, so the index there is the real part of a complex one, which we haven't tested and which can change fast with the wavelength. The mean index rises by 0.5902 from 656 to 486 nm, for an Abbe number of 0.8, which doesn't count, since the crystal absorbs at or near those wavelengths.", "Sunlight (AM1.5G) offers 47.4 mA/cm² above the band gap of 1.01 eV, of which a film 500 nm thick on a mirror, with no reflection at its front, absorbs 44.5. With only the radiative loss of a perfect absorber with that gap, a film's efficiency would be 29.6%. That is as uncertain as the absorption near the edge.", "The shift exceeds the gap that it corrects, so the strength of the absorption near the edge is uncertain. Where that absorption is strong, the index is uncertain too, even at long wavelengths. In a magnet one shift for all transitions is crude, and those within an ion's own shell, which colour many such crystals, are missing.", "The remaining notes are on the crystal's structure and ground state.", "The magnetic order is undecided, since the lowest states are too close to rank with confidence.", "The gap depends on the order: in r²SCAN+U and on the same k-points, another state, with opposed spins and no net moment, has a gap that is 0.05 eV wider."]}, "run_times": {"this_property": ["HSE06 single point with band energies (36 atoms, 16 k-points, bands at 4 k-points, spin-polarised): 2.6 min on 16 vCPUs (AMD EPYC).", "r²SCAN+U single point with independent-particle optics (36 atoms, 98 k-points, 266 bands, k·p interpolation between the k-points, spin-polarised): 1.9 min on 16 vCPUs (AMD EPYC).", "r²SCAN+U single point with independent-particle optics (36 atoms, 98 k-points, 1 k-point for the optics, 71 empty bands, spin-polarised): 2.2 min on 16 vCPUs (AMD EPYC).", "Together these used 1.8 vCPU-hours."]}}